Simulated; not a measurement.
{"formula": "La6As3TeSe2", "space_group": "C2/m", "property": "relaxed structure and formation energy", "method": {"name": "r²SCAN+rVV10", "program": "dft"}, "notes": ["A learned potential took the relaxation's first steps, and DFT finished it. No distortion of lower symmetry was looked for, except any that an order of spins or orbitals brings, so the crystal may be unstable against one.", "The values with spin–orbit coupling rest on a further run, with no atom moved. All the others leave it out.", "The hull is built from a list of measured and predicted phases of these elements, in the same method. Most of those were relaxed by a learned potential and then loosely by DFT, which in a few left the potential's cell as it was.", "The states at the Fermi level are averaged over about 0.1 eV.", "A label such as La1 counts that element's sites, in the structure's order.", "Our list of phases has no other structure of this formula, so none was compared."], "structure": {"cell": {"a": 19.131, "b": 4.366, "c": 8.791, "beta": 103.81}, "sites": [["La", "4i", 0.1648, 0, 0.0881], ["La", "4i", 0.1729, 0, 0.5803], ["La", "4i", 0.4986, 0, 0.7664], ["As", "2a", 0, 0, 0], ["As", "4i", 0.3345, 0, 0.668], ["Te", "2c", 0, 0, 0.5], ["Se", "4i", 0.3323, 0, 0.1658]], "relaxed_in": "r²SCAN+rVV10", "before_relaxation": {"source": "a calculated one from the Alexandria database", "space_group": "C2/m", "cell": {"a": 19.19, "b": 4.382, "c": 8.808, "beta": 103.73}, "sites": [["La", "4i", 0.1649, 0, 0.088], ["La", "4i", 0.173, 0, 0.5805], ["La", "4i", 0.4987, 0, 0.7662], ["As", "2a", 0, 0, 0], ["As", "4i", 0.3346, 0, 0.668], ["Te", "2c", 0, 0, 0.5], ["Se", "4i", 0.3324, 0, 0.166]]}}, "values": {"formation_energy_eV_per_atom": -2.031, "energy_above_hull_meV_per_atom": 11, "cohesive_energy_eV_per_atom": 5.57, "band_gap_eV": 0.0, "states_at_fermi_level_per_eV_per_atom": 0.41, "unenhanced_sommerfeld_coefficient_mJ_per_K2_per_mol_of_atoms": 0.96, "density_g_per_cm3": 6.26, "volume_Å3_per_atom": 29.71, "magnetic_order": "none", "formation_energy_with_spin_orbit_eV_per_atom": -2.031, "band_gap_with_spin_orbit_eV": 0.0, "states_at_fermi_level_with_spin_orbit_per_eV_per_atom": 0.41, "dimensions_of_bonding": 3, "is_polar": false, "nearest_neighbours_Å": {"La–As": 2.99, "La–Se": 3.11, "La–Te": 3.21}, "neighbours": {"La1": "3 As at 3.06 Å and 3 Se (1 at 3.11 and 2 at 3.13 Å) [LaAs₃Se₃ octahedron]", "La2": "3 As (1 at 3.00 and 2 at 3.07 Å), 2 Se at 3.14 Å and 1 Te at 3.21 Å [LaAs₃Se₂Te octahedron]", "La3": "3 As (2 at 2.99 and 1 at 3.05 Å), 1 Se at 3.14 Å and 2 Te at 3.21 Å [LaAs₃SeTe₂ octahedron, angles 86 to 94°]", "As1": "6 La (4 at 2.99 and 2 at 3.06 Å)", "As2": "6 La at 3.00 to 3.07 Å", "Te": "6 La at 3.21 Å", "Se": "6 La (1 at 3.11, 2 at 3.13 and 3 at 3.14 Å)"}, "lowest_mixture_of_other_formulas": [{"formula": "La2AsSe", "space_group": "R-3m", "share_of_atoms": 0.667, "formation_energy_eV_per_atom": -2.109, "structure_is_by_analogy": true}, {"formula": "La2AsTe", "space_group": "R-3m", "share_of_atoms": 0.333, "formation_energy_eV_per_atom": -1.906, "structure_is_from": "Alexandria"}], "energy_above_that_mixture_meV_per_atom": 11}, "notes_on_the_results": {"notes": ["Through its 3 As and 3 Se, La1 shares edges with 12 La, and corners with 6 La (La–As/Se–La 178 to 180°). Through its 3 As, 1 Te and 2 Se, La2 shares edges with 12 La, and corners with 6 La (La–As/Se/Te–La 178 to 180°). Through its 3 As, 2 Te and 1 Se, La3 shares edges with 12 La, and corners with 6 La (La–As/Se/Te–La 178 to 180°).", "The formation energy is relative to double hcp La, grey As, trigonal Te and trigonal Se.", "No lower state came from starting with parallel spins."], "on_the_method": {"known_error": "On compounds with a large volume per atom in our tests, it missed measured formation enthalpies by 0.06 eV per atom and volumes by 1.7% on average. Its competing phases and elements may have used any of our builds. Put on one zero, their energies agreed within 0.13 meV per atom in nine of ten, but about one magnetic run in fifty ended in another state."}}, "run_times": {"relaxation_and_ground_state": ["The learned potential PET-MAD, first guess at the structure, which DFT may not use (12 atoms): 10 s on 4 vCPUs (AMD EPYC).", "r²SCAN+rVV10 single point (12 atoms, 24 k-points, spin-polarised): 33 s on 4 vCPUs (AMD EPYC).", "r²SCAN+rVV10 single point, 4 runs (12 atoms): from 7 s (96 k-points, light settings) to 22 s (288 k-points) on 16 vCPUs (AMD EPYC), summing to 60 s.", "r²SCAN+rVV10 relaxation (12 atoms, 120 k-points, 4 steps): 17 s on 16 vCPUs (AMD EPYC).", "r²SCAN+rVV10 single point with band energies (12 atoms, 135 k-points, bands at 196 k-points): 28 s on 16 vCPUs (AMD EPYC).", "r²SCAN+rVV10 single point with density of states (12 atoms, 80 k-points, 640-point k-mesh for the density of states): 29 s on 16 vCPUs (AMD EPYC).", "r²SCAN+rVV10+SOC single point with density of states (12 atoms, 80 k-points, 640-point k-mesh for the density of states): 93 s on 16 vCPUs (AMD EPYC).", "Together these used 63 vCPU-minutes."]}}